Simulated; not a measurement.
{"formula": "Ba3Sc2Cr2As2O5", "space_group": "I4/mmm", "property": "vacancy", "of": {"defect": "Ba vacancy", "site": ["Ba", "2a", 0, 0, 0], "charge": 0}, "method": {"name": "r²SCAN supercell, relaxed in a fixed cell", "program": "dft", "known_error": "In 25 pure metals the vacancy's energy was 0.3 eV from the measured one on average and up to 1.1 eV off; no alloy or metallic compound was checked, and of magnetic compounds only two oxides, whose O vacancies were 0.3 and 0.9 eV too high."}, "notes": ["It is in an antiferromagnetic supercell of 70 atoms that repeats every 9.3 Å.", "In the compound the chemical potential of Ba is at most its element's, and wherever it is lower, the vacancy costs less by as much.", "An element's sites are numbered in the order in which the structure lists them.", "The remaining notes are on the crystal's structure and ground state.", "Without a U, r²SCAN can turn an insulating oxide or halide with moments into a metal.", "r²SCAN can give a metal moments that are too large, or that the real one lacks, and can choose the wrong order."], "structure": {"cell": {"a": 4.157, "c": 29.087}, "sites": [["Ba", "2a", 0, 0, 0], ["Ba", "4e", 0, 0, 0.1365], ["Sc", "4e", 0, 0, 0.4319], ["Cr", "4d", 0, 0.5, 0.25], ["As", "4e", 0, 0, 0.3014], ["O", "2b", 0, 0, 0.5], ["O", "8g", 0, 0.5, 0.0777]], "relaxed_in": "r²SCAN", "starting_structure": "a calculated one from the Open Quantum Materials Database"}, "values": {"formation_energy_with_its_atom_put_in_its_element_eV": 4.69, "the_same_with_no_atom_moved_eV": 7.24, "element_as": "bcc Ba (space group Im-3m)", "change_of_net_moment_muB": 0.0}, "ground_state": {"method": "r²SCAN", "program": "dft", "energy_above_hull_meV_per_atom": 0, "magnetic_order": "antiferromagnetic"}, "notes_on_the_results": {"notes": ["Of the sites that DFT relaxed, the cheapest is Ba1.", "Relaxing moves the nearest atoms: 12 O by 0.14 Å outwards on average.", "A learned potential (PET-OMat) gave DFT its first guesses, and found no other low minimum by pushing the atoms around this vacancy. Also relaxed: Ba2, 0.09 eV higher (its largest move is O's 0.25 Å)."]}, "run_times": {"this_property": ["The learned potential PET-OMat, relaxations of a supercell with a vacancy (69 atoms, 2 defect positions): 70 s on 16 vCPUs (AMD EPYC).", "r²SCAN relaxation in a fixed cell, 3 runs (18 k-points, spin-polarised, 5 steps): from 2.8 min (70 atoms) to 3.4 min (69 atoms) on 16 vCPUs (AMD EPYC), summing to 8.9 min.", "r²SCAN single point, 3 runs (spin-polarised): from 96 s (69 atoms, 18 k-points) to 2.0 min (14 atoms, 600 k-points) on 16 vCPUs (AMD EPYC), summing to 5.2 min.", "r²SCAN single point (14 atoms, 90 k-points, spin-polarised): 73 s on 4 vCPUs (AMD EPYC).", "r²SCAN single point, 2 runs (69 atoms, 120 k-points, spin-polarised): 6.7 to 18 min each on 32 vCPUs (AMD EPYC).", "Together these used 17 vCPU-hours.", "Its runs, timed or not, include those on the perfect crystal, but not any shared ones behind its element's energy."]}}